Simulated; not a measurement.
{"formula": "Pd6CuAu", "space_group": "P4/mmm", "property": "magnetic ground state among collinear orders", "method": {"name": "r²SCAN", "program": "dft", "known_error": "On metals with no moment on V to Ni or in an f shell in our tests, it told rightly whether a magnet has a net moment or is an antiferromagnet in 4 of 7, gave moments to 7 of 18 that have no magnetic order, and made weak magnets' moments several times too large. Its competing phases and elements may have used any of our builds. Put on one zero, their energies agreed within 0.13 meV per atom in nine of ten, but about one magnetic run in fifty ended in another state."}, "notes": ["The moments are spins alone, and a site's is that within a sphere whose radius is about 0.4 of its atom's shortest bond.", "A label such as Pd1 counts that element's sites, in the structure's order.", "The values with spin–orbit coupling rest on a further run, with no atom moved and the spins started along c. All the others leave it out."], "caution": "Some of these results are doubtful; see the notes after them.", "values": {"magnetic_order": "ferromagnetic", "kind_of_order_is_decided_in_this_method": false, "net_moment_μB_per_formula_unit": 0.83, "magnetisation_T": 0.082, "site_moments_μB": {"Pd1": 0.19, "Pd2": 0.11, "Pd3": 0.14}, "spin_polarisation_at_fermi_level_percent": -13, "with_spin_orbit": {"sizes_of_spin_moments_μB": {"Pd": 0.18}, "net_spin_moment_μB_per_formula_unit": 1.04}, "without_it_on_the_same_k_points": {"sizes_of_spin_moments_μB": {"Pd": {"from": 0.15, "to": 0.26}}, "net_spin_moment_μB_per_formula_unit": 1.14}, "list_of_orders": [{"order": "parallel spins", "energy_meV_per_magnetic_atom": 0}, {"order": "no moments", "energy_meV_per_magnetic_atom": 1.7}]}, "structure": {"cell": {"a": 3.897, "c": 7.819}, "sites": [["Pd", "1a", 0, 0, 0], ["Pd", "1b", 0, 0, 0.5], ["Pd", "4i", 0, 0.5, 0.2395], ["Cu", "1c", 0.5, 0.5, 0], ["Au", "1d", 0.5, 0.5, 0.5]], "relaxed_in": "r²SCAN", "starting_structure": "a calculated one from the Alexandria database"}, "ground_state": {"method": "r²SCAN", "program": "dft", "energy_above_hull_meV_per_atom": 1}, "notes_on_the_results": {"notes": ["By their coarse meshes of k-points, the list's energies can be several meV off.", "The polarisation is averaged over about 0.1 eV, and is negative since it favours the minority spin.", "The magnetic order is undecided, since the lowest states are too close to rank with confidence. One of them has no moments, and the values are for another. DFT often gives a metal weak moments that the real one lacks, so this one's may not be real.", "This is the lowest state found from eight collinear starts. The list's distances and energies, per Pd, are from rougher runs with fewer k-points, on the structure relaxed from parallel spins. With the two compared states relaxed and with the full k-points, the best other state lies 0.6 meV per Pd higher.", "Its states at the Fermi level have no value with spin–orbit coupling, since the ground state and the further runs with it and without it don't all have the same net moment, which may or may not be the coupling's doing."]}}